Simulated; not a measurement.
{"formula": "Cu2(OH)3Cl", "space_group": "Pnma", "property": "band gap", "method": {"name": "HSE06, without phonons or spin–orbit coupling", "program": "dft", "known_error": "In our tests on nine magnetic oxides of copper, HSE06's gap was always wider than the measured one, by 1.4 eV on average."}, "notes": ["HSE06's band edges were sought on its k-mesh, at points where the ground state's bands lie at or near their edges, and where its own levels pointed to a narrower gap. So a place that symmetry doesn't fix is usually taken from those bands, and is only rough.", "Excitations within a partly filled d shell can absorb light far below this gap.", "Coordinates of k are in the reciprocal axes of the conventional cell.", "The remaining notes are on the crystal's structure and ground state.", "r²SCAN can choose the wrong magnetic order, or give one to a crystal that really has none."], "caution": "The crystal's structure or ground state is in some doubt; see the notes after the results.", "values": {"band_gap_eV": 3.71, "gap_type": "indirect", "valence_top_at": "near k = (0, 0, 0.25)", "conduction_bottom_at": "zone-boundary point k = (0.5, 0, 0)", "least_direct_gap_eV": 3.79, "least_direct_gap_at": "near k = (0.5, 0, 0.37)", "sizes_of_the_largest_moments_within_atomic_spheres_μB": {"Cu": 0.78}}, "structure": {"cell": {"a": 6.015, "b": 6.902, "c": 9.066}, "sites": [["Cu", "4a", 0, 0, 0], ["Cu", "4c", 0.1865, 0.25, 0.2568], ["O", "4c", 0.144, 0.25, 0.9941], ["O", "8d", 0.0626, 0.5679, 0.7894], ["H", "4c", 0.2944, 0.25, 0.9545], ["H", "8d", 0.0765, 0.0459, 0.7253], ["Cl", "4c", 0.1408, 0.25, 0.5617]], "relaxed_in": "r²SCAN", "starting_structure": "a measured one from the Crystallography Open Database"}, "ground_state": {"method": "r²SCAN", "program": "dft", "energy_above_hull_meV_per_atom": 0, "band_gap_eV": 1.1, "magnetic_order": "antiferromagnetic"}, "notes_on_the_results": {"notes": ["The remaining notes are on the crystal's structure and ground state.", "In its magnetic order, a distortion shifts atoms by up to 0.02 Å, which is averaged out in the structure that is given."]}, "run_times": {"this_property": ["HSE06 single point with band energies (36 atoms, 24 k-points, bands at 6 k-points, spin-polarised): 3.1 min on 16 vCPUs (Intel Xeon)."]}}